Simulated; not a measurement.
{"material": "amorphous Mo₅₁Si₄₉", "nominal_atomic_percent": {"Mo": 51.0, "Si": 49.0}, "how_its_cells_were_made": "The learned potential PET-MAD-S 1.6 cooled 6 melts of about 100 atoms (starting temperature 2000 to 2300 K) at 22 to 26 K/ps, with its pressure corrected to DFT's, to 45% of their starting temperature, and then to 300 K in a few ps. VASP, in r²SCAN at one k-point, without spin, then relaxed each glass's atoms and volume at 0 K. So fast a quench leaves more disorder than a real glass has, and the composition may really crystallise or unmix.", "cell": "Number 2 of 5. One cell's values scatter about the glass's.", "atoms_in_the_cell": {"Mo": 51, "Si": 49}, "structure": {"method": "A learned potential's quench, relaxed in r²SCAN by VASP.", "cubic_cell_side_angstrom": 11.315, "positions_angstrom": {"Mo": [[9.67, 5.73, 7.03], [7.44, 0.47, 0.31], [7.25, 4.28, 3.16], [1.17, 0.26, 11.06], [5.42, 5.76, 5.29], [9.95, 7.82, 1.79], [0.24, 3.26, 0.9], [7.72, 1.83, 7.07], [4.78, 8.98, 6.22], [0.52, 2.6, 4.18], [2.38, 8.85, 7.93], [4.37, 10.63, 0.7], [3.22, 7.61, 4.01], [3.74, 4.34, 7.26], [6.76, 5.16, 11.18], [7.07, 9.0, 8.48], [10.36, 0.94, 8.56], [9.36, 8.23, 6.59], [5.86, 1.75, 2.64], [4.57, 3.93, 1.26], [0.6, 9.02, 3.35], [3.11, 6.3, 9.2], [5.57, 6.35, 2.57], [5.73, 2.86, 5.5], [0.57, 5.59, 2.92], [9.73, 7.71, 9.7], [6.97, 4.25, 8.14], [3.89, 0.19, 6.54], [9.23, 2.09, 2.23], [2.86, 8.53, 10.95], [1.03, 0.46, 6.41], [8.96, 3.1, 10.53], [8.96, 10.9, 6.39], [3.76, 10.24, 3.54], [7.07, 9.05, 1.82], [9.33, 4.77, 1.19], [11.22, 5.09, 9.62], [8.96, 9.41, 3.98], [2.49, 4.82, 5.03], [2.86, 1.35, 2.06], [7.84, 7.05, 4.25], [0.57, 3.3, 7.19], [4.48, 3.59, 9.87], [0.97, 7.31, 5.61], [9.98, 10.54, 1.57], [7.07, 6.71, 7.02], [10.31, 0.29, 4.08], [5.45, 0.47, 9.33], [2.25, 5.22, 0.26], [6.36, 11.13, 4.73], [2.44, 1.63, 8.66]], "Si": [[0.08, 9.15, 11.26], [11.28, 4.92, 5.34], [7.78, 6.62, 1.66], [7.83, 0.0, 2.74], [6.7, 2.45, 9.87], [2.29, 9.62, 5.51], [2.62, 2.36, 5.96], [5.5, 5.92, 9.08], [7.99, 0.15, 9.11], [2.54, 2.57, 11.21], [8.71, 9.44, 11.15], [0.09, 7.92, 7.8], [7.2, 2.99, 0.99], [0.92, 10.65, 8.73], [10.01, 0.96, 11.13], [9.66, 9.85, 8.57], [1.35, 5.66, 7.43], [3.4, 6.85, 6.54], [0.24, 2.6, 9.84], [3.25, 10.66, 9.57], [1.76, 7.61, 1.66], [2.24, 3.64, 2.59], [8.71, 5.45, 9.48], [0.28, 1.05, 2.02], [3.2, 5.75, 2.5], [7.81, 4.59, 5.61], [2.01, 10.17, 1.63], [2.09, 4.04, 9.18], [4.4, 8.37, 1.69], [9.56, 3.44, 8.07], [10.13, 1.88, 6.1], [5.7, 8.45, 3.96], [6.32, 10.98, 7.17], [1.58, 0.16, 3.97], [11.24, 6.12, 0.54], [9.79, 4.15, 3.55], [4.68, 8.23, 8.67], [10.26, 7.09, 4.22], [7.93, 1.9, 4.46], [4.92, 1.65, 0.27], [7.19, 9.01, 5.82], [6.17, 9.65, 10.72], [0.98, 7.41, 9.86], [7.33, 7.5, 10.59], [11.11, 9.68, 5.6], [5.02, 2.26, 7.76], [4.48, 6.36, 0.12], [4.18, 1.24, 4.29], [4.63, 4.02, 3.66]]}}, "density": {"method": "The volume that VASP's r²SCAN gave after the learned potential's quench.", "known_error": "Against 31 measured amorphous metals it was 3% high on average, and its root-mean-square error in a change was 9%.", "g_per_cm3": 7.19}, "resistivity": {"method": "Calculated by the Kubo–Greenwood formula, in r²SCAN without spin, by our plane-wave PAW DFT code, at 500 eV on a shifted 3×3×3 mesh. The formula's delta function is broadened to a half-width of 0.1 eV at 1/e of its height. The conductivity is averaged over the axes. The structure is VASP's relaxed one, with no thermal motion, so the temperature enters only by the Fermi function. Spin–orbit coupling, localisation beyond the cell, and a real sample's impurities, voids and surfaces are left out.", "known_error": "It narrowly missed our bar on 93 measured amorphous metals with under 40% of Mn, Fe and Co. It was about 10% low on average, and the root-mean-square error of the logarithm was 26% (32% among films), against 53% for one constant. By a split made afterwards, the 71 that are based on transition metals give 21% against 28%, with 83% of clearly different pairs in the right order, where our bar is 85%. All ten that measure over 300 µΩ cm came out at 0.4 to 0.7 of that. Only one of the 93 held nitrogen, and none was a boride or phosphide of an early transition metal.", "cautions": ["Some of these results are doubtful; see the notes after them."], "at_300_k_microohm_cm": 248.0, "at_other_broadenings_microohm_cm": {"0.05 eV": 252.0, "0.2 eV": 224.0, "0.4 eV": 198.0}, "notes_on_the_results": {"cautions": ["In this cell, the program found no broadening at which the conductivity is level at 300 K.", "The ten checked alloys that were calculated at over 200 µΩ cm came out at 0.5 to 1.4 of their measured values, and mostly too low."]}}, "density_of_states": {"method": "Our sums over the same levels, in r²SCAN without spin, by our plane-wave PAW DFT code, each broadened by exp(−x²/s²) with s = 0.15 eV, and counting both spins.", "known_error": "It wasn't checked against measurements. A measured Sommerfeld coefficient is larger than the bare one, by the electrons' coupling to vibrations and spins.", "at_the_fermi_level_per_ev_and_atom": 0.52}, "run_times": ["r²SCAN ground state and Kubo–Greenwood sums in our DFT code (100 atoms): 155 s on 16 vCPUs (AMD EPYC)."]}